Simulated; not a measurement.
{"material": "amorphous SiO₂/largely crystalline HfO₂ with an oxide layer of U, at 3.6×10¹⁴ cations/cm²", "family": "thinner and thicker dipole layers between amorphous silica and largely crystalline hafnia", "design": {"dopant": "U", "codopant": null, "share": 50, "cations": 4}, "added_cations_1e14_per_cm2": {"U": 3.63}, "method": "Learned potentials made this structure. NEP89 quenched the two films, and PET-MAD relaxed them, and then, with every mass set to 25 u, melted the middle of the stack at 5000 K, held it at 3200 K for 4.5 ps, cooled it to 1400 K in 9 ps and then to 100 K, and relaxed it. r²SCAN at 500 eV (PAW, Γ point, dipole correction) then relaxed it for up to 12 steps, towards 0.12 eV/Å. Atoms tagged 0 stayed where the potentials put them, and those tagged 2 moved as one body. The undoped stacks' and crystalline oxides' values were calculated beforehand in the DFT code, with the same PAW files. A threshold shift is the vacuum step of a blank, which is the same stack with a layer of HfO₂, less this stack's. The blank's layer has as many cations as this one. What HSE06 adds to the blank is taken from a blank with eight. No cell was tested for whether bonds still join the silica to the hafnia.", "check_against_measurements": "At this dose the method failed its check. With La, Al and Y, mean shifts from the blank were 0.165 V off, where predicting no shift gives 0.166, though the three came out in the measured order. From the stack with no layer, which wasn't the check's zero, they were 0.05 V off. The measured values were interpolated or scaled from other doses, and the other elements and quantities are unchecked at this one. No measured shift was compared for U.", "limits": "There is no silicon channel, gate metal or fixed charge, and the layer was put at the interface by hand. The potentials have no explicit long-range electrostatics. PET-MAD's energies favour large dipoles more than r²SCAN's do, so it probably exaggerates differences between layers. The slab's free faces can set its gap. The melt's height is fixed by an assumed volume for each oxide, which the added thickness mostly repeats.", "note": "This is one small glass. Its step scatters from glass to glass by 0.6 to 1.2 V, depending on the layer, so only the mean of many is a prediction. A state's shares are as the DFT code divides it among the atoms, and another division would give other shares.", "zero_of_the_shifts": "The blank only adds HfO₂ to HfO₂, which should shift nothing, yet its vacuum step lies 0.21 ± 0.05 V from that of the stack with no layer, for an unknown cause. So the zero of these shifts is unsure by about that much, and those from the blank were mostly more negative than the measured ones.", "threshold_shift_of_all_cells_V": {"mean": -0.295, "standard_error": 0.068, "cells": 122, "mean_from_the_stack_with_no_layer": -0.094}, "r2SCAN": {"vacuum_step_hafnia_less_silica_eV": -0.22, "slab_gap_eV": 1.557, "highest_filled_state_shares": {"O": 0.95, "Si": 0.0, "Hf": 0.05, "U": 0.0}, "lowest_empty_state_shares": {"O": 0.1, "Si": 0.0, "Hf": 0.01, "U": 0.89}, "threshold_shift_V": -1.151, "largest_force_left_eV_per_angstrom": 0.078, "dopants": {"U": {"effective_coordination_number": 3.31, "oxygen_bond_angstrom": 1.923, "share_of_its_oxygens_on_Si": 0.2, "share_of_its_oxygens_on_Hf": 0.4}}, "Si_O_Si_bridges": 40, "oxygens_on_one_Si": 15, "O_O_bonds": 0}, "structure_from_the_learned_potentials": {"cell_angstrom": [10.5, 10.5, 28.0], "elements": "O O O O O O O O O Si O O Si Si O Si Si Si O O O O O O O Si O O O O O Si O O O O O O O O O O Si Si Si O Si O O O Si O O O Si Si O O Si Si Si O Si O Si Si O O Si O Si Si O Hf O O O O O O O Hf Hf O O O Hf Hf O Hf O O O Hf Hf O Hf O O O Hf O O O O O O Hf O O O O Hf O O Hf O Hf Hf O O O O Hf O Hf O O O O O Hf O Hf Hf O Hf Hf O Hf O Hf O O O O O U O O O O U O O U O O O U", "tags": "1001000100101011101011011101100011011110001100100000001011101111101100002221211212211121211222111111121212112122211111221221121112222212212221221111111111111111", "positions_angstrom": [[3.932, 1.2, 9.777], [7.977, 2.748, 6.723], [0.426, 9.484, 7.306], [0.233, 10.209, 11.567], [2.584, 2.646, 5.596], [4.185, 0.449, 6.057], [9.515, 9.741, 5.119], [1.579, 5.822, 9.664], [2.039, 4.202, 7.622], [7.746, 1.691, 7.919], [9.606, 2.134, 11.21], [6.371, 1.012, 7.462], [2.388, 0.88, 9.314], [0.568, 9.525, 5.679], [2.113, 7.264, 11.775], [5.429, 5.482, 9.446], [1.586, 5.832, 11.284], [9.56, 9.828, 8.093], [8.158, 10.487, 11.279], [1.297, 8.131, 5.182], [8.514, 6.083, 10.026], [4.312, 2.715, 11.947], [8.597, 4.931, 5.482], [9.183, 7.939, 11.763], [7.553, 2.021, 9.533], [4.116, 4.309, 12.07], [0.085, 3.268, 6.094], [8.194, 5.472, 12.609], [5.893, 7.097, 9.358], [8.351, 9.051, 7.338], [9.152, 0.88, 7.923], [5.559, 10.349, 6.715], [5.116, 5.008, 10.95], [0.063, 5.642, 11.724], [2.138, 6.81, 7.358], [2.013, 9.844, 9.616], [9.604, 9.173, 9.536], [7.25, 2.282, 12.306], [2.572, 4.637, 11.722], [9.245, 4.48, 8.066], [2.243, 1.184, 7.748], [7.773, 6.522, 7.433], [9.077, 6.276, 11.558], [4.322, 1.215, 11.361], [9.147, 3.828, 6.558], [1.614, 5.299, 5.299], [3.742, 5.408, 14.933], [8.038, 7.598, 5.096], [1.598, 0.23, 5.346], [6.657, 4.666, 8.693], [1.607, 3.85, 6.104], [4.051, 5.562, 8.616], [10.165, 6.702, 6.462], [6.602, 9.758, 5.575], [8.057, 1.652, 11.061], [1.216, 6.734, 6.023], [1.106, 1.683, 13.037], [7.758, 0.899, 16.789], [5.046, 8.433, 9.259], [2.69, 1.112, 6.179], [8.808, 0.204, 15.757], [6.613, 3.599, 17.054], [9.348, 9.403, 11.105], [4.173, 8.724, 10.493], [0.489, 1.415, 11.585], [8.066, 5.465, 8.613], [4.457, 4.805, 13.558], [1.379, 3.936, 17.061], [8.619, 6.443, 6.06], [5.19, 9.317, 7.947], [2.451, 5.576, 8.37], [8.099, 9.102, 5.726], [5.623, 4.047, 21.086], [4.153, 7.548, 22.474], [2.857, 2.301, 22.849], [7.544, 7.969, 14.204], [5.3, 9.297, 22.899], [4.13, 8.554, 18.094], [9.148, 2.7, 14.077], [8.152, 4.049, 20.896], [2.429, 9.272, 15.991], [6.739, 5.797, 21.377], [1.489, 2.3, 21.374], [1.608, 2.249, 19.253], [1.636, 5.697, 19.321], [5.647, 0.422, 11.732], [1.49, 9.299, 21.371], [4.414, 8.721, 15.988], [0.051, 2.297, 22.9], [7.89, 0.434, 18.738], [8.63, 6.457, 17.261], [2.858, 9.302, 22.846], [2.856, 5.803, 22.848], [4.153, 0.547, 22.476], [2.452, 7.496, 18.733], [6.998, 2.163, 19.279], [3.044, 4.553, 18.349], [1.643, 9.462, 13.541], [4.245, 6.105, 18.856], [4.885, 10.062, 14.546], [6.376, 0.682, 13.608], [2.903, 7.549, 20.889], [1.887, 0.855, 17.196], [5.298, 5.797, 22.899], [1.824, 9.497, 19.106], [8.107, 5.8, 22.853], [9.38, 3.427, 18.135], [0.371, 2.245, 17.695], [0.373, 4.05, 21.087], [6.807, 9.284, 19.213], [0.374, 7.55, 21.086], [0.051, 9.299, 22.899], [9.404, 7.549, 22.479], [4.672, 0.628, 17.276], [2.132, 5.359, 14.646], [5.06, 2.521, 16.494], [6.852, 5.294, 14.861], [2.308, 9.159, 11.445], [4.152, 4.047, 22.477], [8.153, 0.549, 20.895], [10.346, 0.825, 15.868], [8.109, 2.301, 22.854], [8.154, 7.548, 20.895], [3.211, 0.849, 18.671], [4.08, 4.362, 16.189], [6.74, 2.299, 21.379], [9.89, 0.422, 18.455], [8.127, 0.089, 14.305], [4.239, 6.954, 15.116], [2.903, 0.549, 20.89], [5.625, 0.549, 21.087], [9.406, 0.548, 22.478], [0.374, 0.549, 21.083], [1.488, 5.801, 21.373], [5.815, 7.476, 18.68], [5.3, 2.298, 22.904], [6.741, 9.299, 21.376], [7.622, 4.005, 18.662], [5.627, 7.548, 21.086], [9.403, 4.048, 22.48], [8.108, 9.301, 22.852], [0.614, 9.624, 17.287], [2.9, 4.049, 20.892], [0.05, 5.799, 22.901], [6.069, 2.28, 14.709], [3.239, 1.902, 15.059], [9.132, 9.218, 16.427], [0.716, 5.8, 16.136], [1.444, 1.766, 10.306], [10.448, 7.287, 15.169], [4.01, 2.768, 18.372], [3.194, 0.341, 12.186], [8.145, 7.213, 15.685], [9.491, 4.978, 15.344], [0.662, 7.702, 17.709], [7.875, 3.926, 14.188], [2.531, 6.256, 17.027], [6.855, 5.814, 19.24], [6.248, 7.864, 16.768], [2.277, 0.469, 14.428]]}, "structure_after_r2SCAN": {"cell_angstrom": [10.5, 10.5, 28.0], "elements": "O O O O O O O O O Si O O Si Si O Si Si Si O O O O O O O Si O O O O O Si O O O O O O O O O O Si Si Si O Si O O O Si O O O Si Si O O Si Si Si O Si O Si Si O O Si O Si Si O Hf O O O O O O O Hf Hf O O O Hf Hf O Hf O O O Hf Hf O Hf O O O Hf O O O O O O Hf O O O O Hf O O Hf O Hf Hf O O O O Hf O Hf O O O O O Hf O Hf Hf O Hf Hf O Hf O Hf O O O O O U O O O O U O O U O O O U", "tags": "1001000100101011101011011101100011011110001100100000001011101111101100002221211212211121211222111111121212112122211111221221121112222212212221221111111111111111", "positions_angstrom": [[3.998, 1.331, 9.699], [7.977, 2.748, 6.723], [0.426, 9.484, 7.306], [0.301, 10.304, 11.557], [2.584, 2.646, 5.596], [4.185, 0.449, 6.057], [9.515, 9.741, 5.119], [1.587, 5.829, 9.664], [2.039, 4.202, 7.622], [7.746, 1.691, 7.919], [9.674, 2.219, 11.113], [6.371, 1.012, 7.462], [2.455, 0.934, 9.307], [0.568, 9.525, 5.679], [2.069, 7.368, 11.722], [5.44, 5.516, 9.417], [1.593, 5.901, 11.283], [9.56, 9.828, 8.093], [8.232, 10.574, 11.215], [1.297, 8.131, 5.182], [8.533, 6.133, 9.996], [4.392, 2.836, 11.91], [8.597, 4.931, 5.482], [9.251, 8.014, 11.732], [7.568, 2.088, 9.496], [4.172, 4.427, 12.047], [0.085, 3.268, 6.094], [8.164, 5.613, 12.566], [5.898, 7.121, 9.321], [8.351, 9.051, 7.338], [9.152, 0.88, 7.923], [5.559, 10.349, 6.715], [5.162, 5.108, 10.933], [0.066, 5.689, 11.711], [2.138, 6.81, 7.358], [2.112, 9.899, 9.642], [9.664, 9.201, 9.536], [7.355, 2.428, 12.215], [2.619, 4.745, 11.739], [9.245, 4.48, 8.066], [2.243, 1.184, 7.748], [7.773, 6.522, 7.433], [9.1, 6.361, 11.522], [4.419, 1.355, 11.273], [9.147, 3.828, 6.558], [1.614, 5.299, 5.299], [3.869, 5.729, 14.796], [8.038, 7.598, 5.096], [1.598, 0.23, 5.346], [6.657, 4.666, 8.693], [1.607, 3.85, 6.104], [4.051, 5.562, 8.616], [10.165, 6.702, 6.462], [6.602, 9.758, 5.575], [8.129, 1.738, 10.998], [1.216, 6.734, 6.023], [1.177, 1.875, 12.952], [7.988, 1.292, 16.56], [5.082, 8.472, 9.288], [2.69, 1.112, 6.179], [9.016, 0.571, 15.526], [6.896, 3.942, 16.741], [9.422, 9.485, 11.098], [4.261, 8.784, 10.552], [0.548, 1.517, 11.528], [8.066, 5.465, 8.613], [4.575, 4.983, 13.495], [1.578, 4.357, 16.852], [8.619, 6.443, 6.06], [5.19, 9.317, 7.947], [2.451, 5.576, 8.37], [8.099, 9.102, 5.726], [5.847, 4.466, 20.838], [4.378, 7.966, 22.225], [3.082, 2.719, 22.6], [7.666, 8.318, 13.996], [5.524, 9.716, 22.651], [4.348, 8.938, 17.907], [9.083, 2.991, 14.265], [8.377, 4.467, 20.648], [2.615, 9.61, 15.9], [6.964, 6.216, 21.128], [1.713, 2.719, 21.125], [1.81, 2.681, 19.003], [1.822, 6.1, 19.071], [5.748, 0.569, 11.626], [1.714, 9.718, 21.123], [4.58, 8.992, 15.799], [0.275, 2.716, 22.652], [8.099, 0.844, 18.51], [8.863, 6.918, 17.076], [3.083, 9.721, 22.598], [3.081, 6.222, 22.599], [4.377, 0.966, 22.228], [2.662, 7.898, 18.516], [7.217, 2.585, 19.017], [3.261, 4.935, 18.192], [1.796, 9.718, 13.531], [4.449, 6.491, 18.657], [4.92, 10.389, 14.399], [6.512, 0.97, 13.472], [3.127, 7.968, 20.64], [2.086, 1.274, 16.952], [5.522, 6.215, 22.65], [2.026, 9.912, 18.872], [8.332, 6.219, 22.604], [9.612, 3.901, 17.856], [0.572, 2.639, 17.466], [0.597, 4.468, 20.838], [7.025, 9.696, 18.967], [0.598, 7.968, 20.838], [0.276, 9.718, 22.651], [9.628, 7.967, 22.23], [4.873, 1.014, 17.098], [2.253, 5.728, 14.502], [5.226, 2.887, 16.334], [6.927, 5.798, 14.878], [2.4, 9.257, 11.477], [4.376, 4.465, 22.228], [8.378, 0.968, 20.646], [10.577, 1.134, 15.622], [8.334, 2.72, 22.605], [8.379, 7.966, 20.646], [3.398, 1.232, 18.455], [4.244, 4.732, 16.08], [6.965, 2.718, 21.13], [10.1, 0.862, 18.232], [8.289, 0.38, 14.112], [4.394, 7.272, 14.851], [3.127, 0.968, 20.642], [5.849, 0.968, 20.838], [9.63, 0.966, 22.229], [0.599, 0.968, 20.834], [1.712, 6.219, 21.124], [6.028, 7.878, 18.487], [5.524, 2.717, 22.655], [6.965, 9.717, 21.128], [7.851, 4.412, 18.416], [5.851, 7.967, 20.837], [9.627, 4.467, 22.232], [8.333, 9.72, 22.603], [0.799, 10.007, 17.093], [3.125, 4.468, 20.644], [0.274, 6.218, 22.653], [6.161, 2.581, 14.555], [3.398, 2.274, 14.844], [9.325, 9.591, 16.231], [0.882, 6.204, 16.034], [1.503, 1.842, 10.253], [10.724, 7.642, 14.999], [4.229, 3.146, 18.211], [3.284, 0.5, 12.087], [8.318, 7.609, 15.483], [9.55, 5.446, 15.144], [0.844, 8.079, 17.521], [7.886, 4.305, 14.332], [2.752, 6.682, 16.809], [7.059, 6.202, 18.977], [6.425, 8.234, 16.554], [2.475, 0.773, 14.318]]}, "run_times": ["melt and quench of 2 cells with the learned potential PET-MAD, 64 runs (160 atoms): 1,976 to 4,891 s each on 4 vCPUs (AMD EPYC, Intel Xeon).", "r²SCAN relaxation, 128 runs (160 atoms): 357 to 4,882 s each on 16 vCPUs (AMD EPYC, Intel Xeon).", "HSE06 single point, 4 runs (160 atoms): 571 to 777 s each on 16 vCPUs (AMD EPYC)."]}